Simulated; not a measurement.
{"formula": "LaIr4Sn6", "space_group": "I-42m", "property": "orbital make-up of the electronic states", "method": {"name": "r²SCAN, with Löwdin's projections of the states", "program": "our DFT code", "known_error": "In our tests on 61 crystals, our DFT code and VASP agreed within 0.05 eV on a centre and 1 point on a share nine times in ten, but another choice of orbitals often changes a share by 10 to 60% of itself, and typically moves a centre by 0.1 eV, or by 0.3 for an early metal's d and 0.7 for a metal's p."}, "notes": ["Our DFT code projects the states on free atoms' orbitals, made orthogonal by Löwdin's method, and our own script averages over energy, so counts and shares are approximate.", "A shell's centre is the mean energy of the middle 80% of its filled states, over all its element's atoms, and its marks are the means around their 10% and 90% points. Its count includes its share of the bonds, so a formally empty shell has one too.", "Energies are from the Fermi level, and states are counted down to −12 eV, or −17 for La 5d, Sn 5s and Sn 5p. A shell may have gaps between its marks, so its centre is a mean and needn't be a level. Weight in a distant band can pull a mark far out, and the centre too.", "Densities of states are of both spins, and are converged to about 5%, except beside narrow peaks and in dips. Those at the Fermi level are averaged over about 0.1 eV, so beside a steep edge they take in its tail.", "The rest of the states lies in shells that aren't named, such as most elements' outer s, or in no orbital, as between the atoms. Most metals' empty p shells aren't projected on, so their neighbours' counts and shares take in part of that weight.", "The d shell of La is wide enough to take in part of the neighbours' states, so its weight in the filled states and at the Fermi level can be too high.", "The f shell of La is empty in the free atom, so its count is mixed in from other states, and its weight in the filled states and at the Fermi level depends much on the projection.", "These states are calculated without spin–orbit coupling, which would split Ir 5d and Sn 5p."], "structure": {"cell": {"a": 7.061, "c": 9.658}, "sites": [["La", "2a", 0, 0, 0], ["Ir", "8i", 0.185, 0.185, 0.4193], ["Sn", "4c", 0, 0.5, 0], ["Sn", "8i", 0.1665, 0.1665, 0.698]], "relaxed_in": "r²SCAN", "starting_structure": "a calculated one from the Alexandria database"}, "values": {"filled_shells": {"La 5d": {"electrons_per_atom": 2.1, "centre_eV": -3.5, "lower_mark_eV": -8.1, "upper_mark_eV": -1.0}, "La 4f": {"electrons_per_atom": 0.2, "centre_eV": -2.33, "lower_mark_eV": -5.0, "upper_mark_eV": -0.5}, "Ir 5d": {"electrons_per_atom": 8.2, "centre_eV": -3.49, "lower_mark_eV": -5.8, "upper_mark_eV": -2.0}, "Sn 5s": {"electrons_per_atom": 1.4, "centre_eV": -8.39, "lower_mark_eV": -10.6, "upper_mark_eV": -3.9}, "Sn 5p": {"electrons_per_atom": 2.6, "centre_eV": -4.03, "lower_mark_eV": -7.8, "upper_mark_eV": -1.3}}, "states_at_the_fermi_level_per_eV_per_atom": 0.31, "mean_states_per_eV_per_atom_in_ranges_from_the_fermi_level": {"−1.5 to 0 eV": 0.23, "−0.3 to 0 eV": 0.22, "0 to 0.3 eV": 0.45, "0 to 1.5 eV": 0.6}, "shares_at_the_fermi_level_percent": {"Ir 5d": 40, "Sn 5p": 38, "La 5d": 10, "Sn 5s": 5, "La 4f": 2, "the rest": 5}, "states_at_the_fermi_level_per_eV_per_atom_of_its_element": {"La 5d": 0.33, "La 4f": 0.064, "Ir 5d": 0.33, "Sn 5s": 0.031, "Sn 5p": 0.22}}, "ground_state": {"method": "r²SCAN", "program": "our DFT code", "energy_above_hull_meV_per_atom": 0, "magnetic_order": "none"}, "notes_on_the_results": {"notes": ["Within 1.5 eV of the Fermi level the density of states, per eV and atom and averaged over about 0.1 eV, is highest (0.89) at the upper end of that range. Within 1.5 eV of the Fermi level it is lowest (0.13) at −1.20 eV."]}, "run_times": {"this_property": ["Our DFT code, r²SCAN single point with density of states (11 atoms, 7×7×7 k-mesh, 13×13×13 k-mesh for the density of states): 78 s on 16 vCPUs (Intel Xeon)."]}}